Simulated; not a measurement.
{"formula": "RbSiAsS4", "space_group": "P2_1/m", "property": "orbital make-up of the electronic states", "method": {"name": "r²SCAN+rVV10, with Löwdin's projections of the states", "program": "our DFT code", "known_error": "In our tests on 61 crystals, our DFT code and VASP agreed within 0.05 eV on a centre and 1 point on a share nine times in ten, but another choice of orbitals often changes a share by 10 to 60% of itself, and typically moves a centre by 0.1 eV, or by 0.3 for an early metal's d and 0.7 for a metal's p."}, "notes": ["Our DFT code projects the states on free atoms' orbitals, made orthogonal by Löwdin's method, and our own script averages over energy, so counts and shares are approximate.", "A shell's centre is the mean energy of the middle 80% of its filled states, over all its element's atoms, and its marks are the means around their 10% and 90% points. Its count includes its share of the bonds, so a formally empty shell has one too.", "Energies are from the valence-band top, and states are counted down to −17 eV. A shell may have gaps between its marks, so its centre is a mean and needn't be a level. Weight in a distant band can pull a mark far out, and the centre too.", "The shares of the highest filled and the lowest empty state are means over any states that are degenerate with them. Those within 0.3 eV can differ, since a flatter band nearby can outweigh that state.", "The rest of the states lies in shells that aren't named, such as most elements' outer s, or in no orbital, as between the atoms. Most metals' empty p shells aren't projected on, so their neighbours' counts and shares take in part of that weight.", "These states are calculated without spin–orbit coupling, which would split Rb 4p.", "The remaining notes are on the crystal's structure and ground state.", "The gap in r²SCAN+rVV10 is typically 20 to 30% too narrow, by our tests."], "caution": "The crystal's structure or ground state is in some doubt; see the notes after the results.", "values": {"filled_shells": {"Rb 4p": {"electrons_per_atom": 6.0, "centre_eV": -10.09, "lower_mark_eV": -10.2, "upper_mark_eV": -9.9}, "Si 3p": {"electrons_per_atom": 2.2, "centre_eV": null, "lower_mark_eV": null, "upper_mark_eV": -2.4}, "As 4s": {"electrons_per_atom": 1.8, "centre_eV": -9.91, "lower_mark_eV": -14.8, "upper_mark_eV": -1.6}, "As 4p": {"electrons_per_atom": 2.6, "centre_eV": null, "lower_mark_eV": null, "upper_mark_eV": -1.5}, "S 3p": {"electrons_per_atom": 4.7, "centre_eV": -2.23, "lower_mark_eV": -5.8, "upper_mark_eV": -0.3}}, "shares_within_0.3_eV_of_the_valence_band_top_percent": {"S 3p": 91, "As 4s": 3, "As 4p": 2, "Si 3p": 1, "the rest": 2}, "shares_within_0.3_eV_of_the_conduction_band_bottom_percent": {"As 4p": 41, "S 3p": 26, "Si 3p": 6, "As 4s": 3, "the rest": 24}, "shares_of_the_highest_filled_state_percent": {"S 3p": 98, "the rest": 1}, "shares_of_the_lowest_empty_state_percent": {"As 4p": 44, "S 3p": 19, "Si 3p": 8, "As 4s": 4, "the rest": 25}}, "structure": {"cell": {"a": 6.423, "b": 6.532, "c": 9.152, "beta": 110.38}, "sites": [["Rb", "2e", 0.2299, 0.25, 0.4482], ["Si", "2e", 0.7467, 0.25, 0.8263], ["As", "2e", 0.2824, 0.25, 0.0322], ["S", "2e", 0.9031, 0.25, 0.6671], ["S", "2e", 0.9475, 0.25, 0.071], ["S", "4f", 0.4812, 0.0052, 0.2076]], "relaxed_in": "r²SCAN+rVV10", "starting_structure": "a calculated one from the Alexandria database"}, "ground_state": {"method": "r²SCAN+rVV10", "program": "our DFT code", "energy_above_hull_meV_per_atom": 43, "magnetic_order": "none"}, "notes_on_the_results": {"notes": ["Part of Si 3p lies far down, among the s bands, which pull its lower mark down to −13.1 eV, and can pull its centre too, which comes out at −6.64 eV, so neither is given as a value.", "Part of As 4p lies far down, among the s bands, which pull its lower mark down to −11.9 eV, and can pull its centre too, which comes out at −4.42 eV, so neither is given as a value.", "The highest energy at which Rb 4p holds most of the states is −9.94 eV, with no empty range between that and the next filled states.", "The remaining notes are on the crystal's structure and ground state.", "The crystal's relaxation moved far from the starting structure."]}, "run_times": {"this_property": ["Our DFT code, r²SCAN+rVV10 single point with density of states (14 atoms, 48 k-points, 567-point k-mesh for the density of states): 15 s on 16 vCPUs (AMD EPYC)."]}}